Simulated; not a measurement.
{"formula": "TiRu5Ga4", "space_group": "P4/mmm", "property": "relaxed structure and formation energy", "method": {"name": "r²SCAN", "program": "dft", "known_error": "On alloys and other crystals with few anions or none in our tests, it missed measured formation enthalpies by 0.05 eV per atom and volumes by 1.5% on average. Its competing phases and elements may have used any of our builds. Put on one zero, their energies agreed within 0.13 meV per atom in nine of ten, but about one magnetic run in fifty ended in another state."}, "notes": ["A learned potential took the relaxation's first steps, and DFT finished it. No distortion of lower symmetry was looked for, except any that an order of spins or orbitals brings, so the crystal may be unstable against one.", "The hull is built from a list of measured and predicted phases of these elements, in the same method. Most of those were relaxed by a learned potential and then loosely by DFT, which in a few left the potential's cell as it was.", "In our tests the cohesive energies of 22 transition metals missed by 0.4 eV per atom on average, and a compound carries its elements' errors in proportion.", "The states at the Fermi level are averaged over about 0.1 eV.", "A label such as Ru1 counts that element's sites, in the structure's order.", "The formation energy is relative to ω-Ti (lower in r²SCAN than its usual form), hcp Ru and α-Ga.", "Our list of phases has no other structure of this formula, so none was compared."], "caution": "Some of these results are doubtful; see the notes after them.", "structure": {"cell": {"a": 3.026, "c": 14.93}, "sites": [["Ti", "1a", 0, 0, 0], ["Ru", "1d", 0.5, 0.5, 0.5], ["Ru", "2h", 0.5, 0.5, 0.1015], ["Ru", "2h", 0.5, 0.5, 0.3002], ["Ga", "2g", 0, 0, 0.2011], ["Ga", "2g", 0, 0, 0.3999]], "relaxed_in": "r²SCAN", "before_relaxation": {"source": "a calculated one from the Alexandria database", "space_group": "P4/mmm", "cell": {"a": 3.052, "c": 15.101}, "sites": [["Ti", "1a", 0, 0, 0], ["Ru", "1d", 0.5, 0.5, 0.5], ["Ru", "2h", 0.5, 0.5, 0.1009], ["Ru", "2h", 0.5, 0.5, 0.2996], ["Ga", "2g", 0, 0, 0.2001], ["Ga", "2g", 0, 0, 0.3996]]}}, "values": {"formation_energy_eV_per_atom": -0.459, "energy_above_hull_meV_per_atom": 40, "cohesive_energy_eV_per_atom": 5.21, "band_gap_eV": 0.0, "states_at_fermi_level_per_eV_per_atom": 0.72, "unenhanced_sommerfeld_coefficient_mJ_per_K2_per_mol_of_atoms": 1.69, "density_g_per_cm3": 10.11, "volume_Å3_per_atom": 13.67, "magnetic_order": "ferromagnetic", "kind_of_order_is_decided_in_this_method": false, "net_moment_μB_per_formula_unit": 0.49, "dimensions_of_bonding": 3, "is_polar": false, "nearest_neighbours_Å": {"Ru–Ga": 2.6, "Ti–Ru": 2.62}, "neighbours": {"Ti": "8 Ru at 2.62 Å, 2 Ga at 3.00 Å and 4 Ti at 3.03 Å", "Ru1": "8 Ga at 2.61 Å and 6 Ru (2 at 2.98 and 4 at 3.03 Å)", "Ru2": "4 Ga at 2.61 Å, 4 Ti at 2.62 Å and 6 Ru (1 at 2.97 and 5 at 3.03 Å)", "Ru3": "8 Ga (4 at 2.60 and 4 at 2.61 Å) and 6 Ru (1 at 2.97, 1 at 2.98 and 4 at 3.03 Å)", "Ga1": "8 Ru (4 at 2.60 and 4 at 2.61 Å), 5 Ga (1 at 2.97 and 4 at 3.03 Å) and 1 Ti at 3.00 Å", "Ga2": "8 Ru at 2.61 Å and 6 Ga (1 at 2.97, 1 at 2.99 and 4 at 3.03 Å)"}, "lowest_mixture_of_other_formulas": [{"formula": "TiRu6Ga5", "space_group": "Cmmm", "share_of_atoms": 0.6, "formation_energy_eV_per_atom": -0.473, "structure_is_from": "Alexandria"}, {"formula": "TiRu4Ga3", "space_group": "I4/mmm", "share_of_atoms": 0.4, "formation_energy_eV_per_atom": -0.538, "structure_is_from": "Alexandria"}], "energy_above_that_mixture_meV_per_atom": 40}, "notes_on_the_results": {"notes": ["The magnetic order is undecided, since the lowest states are too close to rank with confidence. DFT often gives a metal weak moments that the real one lacks, so this one's may not be real."]}, "run_times": {"relaxation_and_ground_state": ["The learned potential PET-MAD, first guess at the structure, which DFT may not use (10 atoms): 10 s on 4 vCPUs (AMD EPYC).", "r²SCAN single point, 8 runs: from 9 s (10 atoms, 256 k-points, light settings) to 57 s (20 atoms, 128 k-points, spin-polarised, light settings) on 4 vCPUs (AMD EPYC), summing to 3.9 min.", "r²SCAN single point, 5 runs (spin-polarised): from 15 s (10 atoms, 676 k-points) to 37 s (20 atoms, 128 k-points, light settings) on 16 vCPUs (AMD EPYC), summing to 2.2 min.", "r²SCAN relaxation (10 atoms, 288 k-points, 5 steps): 21 s on 4 vCPUs (AMD EPYC).", "r²SCAN single point with band energies (10 atoms, 676 k-points, bands at 169 k-points, spin-polarised): 23 s on 16 vCPUs (AMD EPYC).", "Together these used 59 vCPU-minutes."]}}